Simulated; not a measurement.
{"formula": "Be2C", "space_group": "Fm-3m", "property": "point defect", "of": {"defect": "Si on C's site"}, "method": {"name": "r²SCAN supercell at one k-point, searched from several starting structures in PBEsol, corrected for its size, and set against HSE06's band edges", "program": "VASP 6.6.1, with our DFT code for the band edges and the permittivity, and pydefect 0.10.1 for the correction"}, "notes": ["Aligned by the mean electrostatic potential, HSE06's valence-band top lies 0.45 eV below r²SCAN's, and its conduction-band bottom 0.06 eV below r²SCAN's, whose gap is 1.52 eV with the supercell's settings. Unless it is said below, a deep level stays put while those edges move, so its depth changes by that edge's shift.", "The remaining notes are on the crystal's structure and ground state.", "The gap in r²SCAN is typically 20 to 30% too narrow, by our tests."], "caution": "Some of these results are doubtful; see the notes after them.", "values": {"host_band_gap_eV": 1.91, "stable_charges": [0], "transition_levels": [], "formation_energy_with_fermi_level_at_valence_band_top_eV": {"+2": 5.13, "+1": 4.83, "0": 4.78}, "formation_energy_with_fermi_level_in_mid_gap_eV": 4.78, "growth_for_these_energies": {"favours_the_defect": "most", "chemical_potentials_from_elements_at_0_K_eV": {"Si": 0.0, "C": -0.87}, "in_equilibrium_with": ["elemental Be", "elemental Si"]}}, "structure": {"cell": {"a": 4.321}, "sites": [["Be", "8c", 0.25, 0.25, 0.25], ["C", "4a", 0, 0, 0]], "relaxed_in": "r²SCAN", "starting_structure": "a measured one from the Crystallography Open Database"}, "ground_state": {"method": "r²SCAN", "program": "our DFT code", "energy_above_hull_meV_per_atom": 0, "magnetic_order": "none"}, "notes_on_the_results": {"notes": ["Charges from +2 to −2 were calculated, in a supercell of 108 atoms whose images lie 9.7 Å apart. There, at one mean-value k-point, away from Γ, VASP relaxed 15 defect structures with PBEsol, and then, with r²SCAN, the best at each charge that the defect held. A relaxation stops, often at its first step in the second functional, once it is predicted to gain under 4 meV more in the first or 8 meV in the second, and that gain is counted. One that runs out of steps may have up to 50 meV left. The size correction (after Kumagai and Oba) uses a static permittivity of 14.5.", "The defect is neutral at every Fermi level, with no level in the gap. No positive state was found to be stable in the gap (though the crossing (+1/0) lies only 0.05 eV inside the valence band).", "At a charge of 0, it has 8 Be at 2.04 Å, where C had 8 Be at 1.87 Å.", "At a charge of +2 and +1, where it isn't stable, the last carriers may be the band's own, which only so small a cell holds near the defect. An electron that might trap itself beside it wasn't sought. Only the nearest neighbours are listed, so longer bonds may be left out."], "on_the_method": {"known_error": "This sort of defect wasn't checked systematically, but donors' levels deeper than 0.1 eV were 0.4 eV from measured ones on average, and anion vacancies' 0.6 eV; formation energies were 0.5 eV off for Schottky and Frenkel pairs, nearly all in halides, and a like calculation of neutral oxygen vacancies was 0.8 eV off."}}, "run_times": {"this_property": ["Our DFT code, r²SCAN single point (3 atoms, 432 k-points): 4 s on 4 vCPUs (AMD EPYC).", "Our DFT code, HSE06 single point with band energies (3 atoms, 432 k-points, bands at 1 k-point): 5 s on 16 vCPUs (AMD EPYC).", "Our DFT code, r²SCAN single point with band energies (3 atoms, 10×10×10 k-mesh, bands at 4 k-points): 4 s on 4 vCPUs (AMD EPYC).", "Our DFT code, r²SCAN DFPT Γ-point phonons, permittivity and Born charges with their ground state (3 atoms, 432 k-points, further k-points of its own for the field's response): 6 s on 4 vCPUs (AMD EPYC).", "pydefect, finite-size charge corrections, 14 runs: 2 to 3 s each on 4 vCPUs, summing to 29 s.", "Its runs, timed or not, include those on the perfect crystal, and any on an element, but not those behind its hull of competing phases."]}}